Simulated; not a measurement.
{"material": "amorphous AlBN₂ on InGaAs₂", "family": "amorphous insulators on silicon, germanium and other cubic channels", "design": {"channel": "InGaAs2", "host": "B", "guest": "Al", "share": 0.5, "nitrogen": 1}, "what": "one periodic stack of amorphous AlBN₂ and InGaAs₂(001), with two interfaces", "formula": "Al53Ga24In24As40B53N114", "method": "A stack is periodic, with two abrupt interfaces on InGaAs₂(001), and has no native oxide, interlayer, hydrogen or fixed charge. Both of the channel's faces end in Ga and In. The insulator has just enough extra anions to take the electrons of the faces' cut bonds. The channel is an unstrained, ordered cell of eight atoms, and not a random alloy. The insulator was melted and quenched between the faces by the learned potential PET-MAD, with every mass set to 25 u, under restraints that keep the channel whole, its back bonds free of anions, the anions apart and the film unpolarised. Then r²SCAN relaxed it for up to about eight steps at one k-point, with the channel's inner planes held, and lined up the two sides by the potentials at their atoms. The insulator's edges are medians over 6 cells of the glass alone, which PET-MAD quenched and r²SCAN relaxed. They are from PBE0 with 1/ε∞ of exact exchange, in one snapshot of PET-MAD's zero-point and 300 K vibrations. The channel's edges are HSE06's at r²SCAN's lattice, with the valence edge raised as spin–orbit coupling raises r²SCAN's. The code is our DFT code, but for the channel's lattice and spin–orbit shift and the glass's ε∞, which are VASP's.", "check_against_measurements": {"summary": "This method failed its check, against internal photoemission from one group on 12 channels and photoemission from seven groups on silicon. Between channels, a change in the insulator's conduction edge over the channel's valence edge was 0.68 eV off (root mean square), where 0.5 was allowed and predicting no change gives 0.70. A change of insulator was 0.69 eV off for electrons, against 0.64, and 0.87 for holes, against 0.92. Without silica, both were about twice as far off as predicting no change. Against internal photoemission, the conduction edges of insulators other than silica lay 0.5 eV too low on silicon, on average, and 0.5 eV too high on germanium. Barriers for holes were 0.7 eV too high on average, and Al₂O₃'s and HfO₂'s on silicon 0.9 to 2.3 eV too high. Nine of the alloy channels weren't compared, SiGe among them. The channel's gap, which the barrier for electrons subtracts, is unchecked, as are the density, the permittivity and the bonds.", "properties": {}}, "caveats": ["The potential feels no long-range field, and it sets where the ions near the interface end up, and so the interface's dipole. Melting eight pairs again in r²SCAN moved their mean barriers by up to 0.7 eV, and the standard errors leave that out.", "A stack has a gap if r²SCAN gives it over 0.3 eV at its one k-point. The others are averaged in, and the mean is unsound if they are the majority.", "By our own rule, a cell is partly crystallised if its cations' strongest Bragg peak is over half a perfect crystal's. Glassy ones have 0.15 to 0.4 of it, and some lie between.", "The hybrid's gaps of these glasses can miss those of real films by about 2 eV either way. Silica's is 9.9 eV against a measured 8.9 (Afanas'ev and Stesmans, 2000)."], "this_stack": {"electron_barrier_ev": 3.025, "hole_barrier_ev": 1.107, "r2scan_gap_at_one_k_point_ev": 0.878}, "mean_of_all_stacks": {"electron_barrier_ev": null, "hole_barrier_ev": null, "percent_with_a_gap": 40.0}, "partly_crystallised": false, "strongest_bragg_peak_of_the_cations": 0.13, "mean_atom_of_the_channel_faces": {"bonds_to_insulator_anions": 1.812, "bonds_to_insulator_cations": 0.25, "bonds_along_the_face": 0.0, "share_with_under_four_bonds": 0.25}, "largest_force_left_ev_angstrom": 0.11, "quench_ps": 14.7, "structure_from_learned_potential": {"lattice_angstrom": [[11.782, 0.0, 0.0], [0.0, 11.782, 0.0], [0.0, 0.0, 33.667]], "sites_fractional": [["Ga", 0.9641, 0.969, 0.4289], ["In", 0.2402, 0.2363, 0.4511], ["Ga", 0.0465, 0.4922, 0.4335], ["In", 0.2285, 0.7192, 0.4286], ["Ga", 0.5219, 0.0052, 0.4394], ["In", 0.8, 0.3326, 0.4369], ["Ga", 0.5348, 0.5314, 0.4418], ["In", 0.7656, 0.75, 0.4259], ["As", 0.1392, 0.3557, 0.3918], ["As", 0.3946, 0.1351, 0.402], ["As", 0.1183, 0.878, 0.3907], ["As", 0.3979, 0.6236, 0.3938], ["As", 0.6213, 0.3889, 0.3966], ["As", 0.8827, 0.1422, 0.3984], ["As", 0.6184, 0.8813, 0.3911], ["As", 0.9091, 0.6155, 0.3909], ["Ga", 0.0034, 0.249, 0.3498], ["In", 0.2622, 0.0099, 0.3515], ["Ga", 0.0029, 0.7511, 0.3474], ["In", 0.2555, 0.5016, 0.3495], ["Ga", 0.5016, 0.2496, 0.3514], ["In", 0.755, 0.0111, 0.35], ["Ga", 0.5021, 0.755, 0.349], ["In", 0.7578, 0.5069, 0.3487], ["As", 0.1151, 0.125, 0.3062], ["As", 0.385, 0.375, 0.3062], ["As", 0.1151, 0.625, 0.3062], ["As", 0.385, 0.875, 0.3062], ["As", 0.6151, 0.125, 0.3062], ["As", 0.885, 0.375, 0.3062], ["As", 0.6151, 0.625, 0.3062], ["As", 0.885, 0.875, 0.3062], ["Ga", 0.0, 0.0, 0.2625], ["In", 0.25, 0.25, 0.2625], ["Ga", 0.0, 0.5, 0.2625], ["In", 0.25, 0.75, 0.2625], ["Ga", 0.5, 0.0, 0.2625], ["In", 0.75, 0.25, 0.2625], ["Ga", 0.5, 0.5, 0.2625], ["In", 0.75, 0.75, 0.2625], ["As", 0.1151, 0.375, 0.2187], ["As", 0.385, 0.125, 0.2187], ["As", 0.1151, 0.875, 0.2187], ["As", 0.385, 0.625, 0.2187], ["As", 0.6151, 0.375, 0.2187], ["As", 0.885, 0.125, 0.2187], ["As", 0.6151, 0.875, 0.2187], ["As", 0.885, 0.625, 0.2187], ["Ga", 0.0, 0.25, 0.175], ["In", 0.25, 0.0, 0.175], ["Ga", 0.0, 0.75, 0.175], ["In", 0.25, 0.5, 0.175], ["Ga", 0.5, 0.25, 0.175], ["In", 0.75, 0.0, 0.175], ["Ga", 0.5, 0.75, 0.175], ["In", 0.75, 0.5, 0.175], ["As", 0.1151, 0.125, 0.1312], ["As", 0.385, 0.375, 0.1312], ["As", 0.1151, 0.625, 0.1312], ["As", 0.385, 0.875, 0.1312], ["As", 0.6151, 0.125, 0.1312], ["As", 0.885, 0.375, 0.1312], ["As", 0.6151, 0.625, 0.1312], ["As", 0.885, 0.875, 0.1312], ["Ga", 0.9959, 0.0051, 0.0838], ["In", 0.2432, 0.2521, 0.0857], ["Ga", 0.0021, 0.5052, 0.0879], ["In", 0.2438, 0.7546, 0.0851], ["Ga", 0.4927, 0.0067, 0.0868], ["In", 0.7514, 0.248, 0.0863], ["Ga", 0.4989, 0.5084, 0.0871], ["In", 0.7416, 0.7578, 0.0839], ["As", 0.1143, 0.388, 0.0426], ["As", 0.3817, 0.1311, 0.0417], ["As", 0.0976, 0.8706, 0.0403], ["As", 0.3949, 0.6424, 0.0414], ["As", 0.6171, 0.3835, 0.0469], ["As", 0.8802, 0.139, 0.0346], ["As", 0.6056, 0.8977, 0.0385], ["As", 0.8899, 0.6331, 0.0455], ["Ga", 0.9587, 0.318, 0.9958], ["In", 0.2645, 0.9714, 0.0045], ["Ga", 0.95, 0.7595, 0.9874], ["In", 0.2925, 0.4799, 0.0047], ["Ga", 0.5002, 0.2779, 0.9991], ["In", 0.7023, 0.0593, 0.9919], ["Ga", 0.4737, 0.7978, 0.9909], ["In", 0.7835, 0.4757, 0.0059], ["N", 0.5841, 0.7589, 0.9454], ["Al", 0.2737, 0.9777, 0.7927], ["B", 0.1025, 0.8526, 0.5121], ["N", 0.082, 0.1685, 0.4797], ["N", 0.3626, 0.9943, 0.7042], ["B", 0.4765, 0.8734, 0.5012], ["Al", 0.3615, 0.136, 0.5407], ["N", 0.6974, 0.7103, 0.7414], ["N", 0.7492, 0.687, 0.5787], ["Al", 0.845, 0.6142, 0.6172], ["Al", 0.656, 0.8042, 0.5588], ["Al", 0.0031, 0.1953, 0.9097], ["B", 0.3957, 0.8754, 0.8569], ["B", 0.4553, 0.1002, 0.6137], ["B", 0.4049, 0.0275, 0.6648], ["B", 0.8242, 0.9402, 0.7667], ["N", 0.6791, 0.3434, 0.8368], ["B", 0.1191, 0.8158, 0.668], ["B", 0.6283, 0.0807, 0.8702], ["B", 0.1036, 0.6442, 0.4875], ["Al", 0.2538, 0.5863, 0.897], ["N", 0.8338, 0.3571, 0.6448], ["Al", 0.4291, 0.8528, 0.7129], ["N", 0.2937, 0.1698, 0.8598], ["Al", 0.6171, 0.8924, 0.9109], ["N", 0.5387, 0.7698, 0.5149], ["N", 0.4953, 0.8095, 0.8727], ["B", 0.7978, 0.1836, 0.5542], ["N", 0.1467, 0.9623, 0.8275], ["B", 0.6082, 0.6099, 0.8081], ["Al", 0.3028, 0.5084, 0.496], ["N", 0.1006, 0.7705, 0.6246], ["N", 0.5009, 0.2215, 0.6134], ["N", 0.333, 0.0913, 0.6355], ["N", 0.6812, 0.1774, 0.5378], ["N", 0.56, 0.8736, 0.7453], ["B", 0.4734, 0.6642, 0.5248], ["N", 0.7472, 0.4479, 0.7571], ["Al", 0.9061, 0.7843, 0.4997], ["Al", 0.425, 0.1184, 0.7352], ["N", 0.5482, 0.577, 0.5397], ["N", 0.2861, 0.0861, 0.494], ["N", 0.015, 0.3111, 0.9436], ["N", 0.2261, 0.2053, 0.5633], ["N", 0.0823, 0.3472, 0.5383], ["N", 0.2481, 0.3526, 0.6573], ["Al", 0.6137, 0.9304, 0.6245], ["Al", 0.7852, 0.9309, 0.8346], ["B", 0.6547, 0.1711, 0.7306], ["Al", 0.224, 0.9851, 0.6223], ["N", 0.1786, 0.9403, 0.7481], ["N", 0.9493, 0.8988, 0.9557], ["N", 0.0059, 0.8415, 0.5364], ["N", 0.5548, 0.6178, 0.633], ["N", 0.326, 0.1247, 0.7778], ["Al", 0.046, 0.2659, 0.8171], ["N", 0.0183, 0.6657, 0.9485], ["N", 0.1991, 0.7411, 0.8891], ["N", 0.8465, 0.0966, 0.5791], ["Al", 0.282, 0.2016, 0.6692], ["N", 0.3512, 0.8641, 0.4977], ["B", 0.4241, 0.9039, 0.5883], ["N", 0.9402, 0.7345, 0.8576], ["B", 0.1681, 0.3737, 0.6899], ["B", 0.9966, 0.2967, 0.5636], ["N", 0.5298, 0.526, 0.7953], ["N", 0.3555, 0.6521, 0.5137], ["N", 0.5888, 0.179, 0.9677], ["B", 0.293, 0.7536, 0.5052], ["N", 0.0025, 0.5606, 0.6282], ["N", 0.3468, 0.7343, 0.739], ["N", 0.6345, 0.6477, 0.4572], ["N", 0.9829, 0.6373, 0.4886], ["Al", 0.7898, 0.447, 0.8445], ["N", 0.7516, 0.9603, 0.9333], ["N", 0.8892, 0.3085, 0.7273], ["N", 0.8803, 0.9044, 0.6084], ["N", 0.9295, 0.0616, 0.9103], ["B", 0.1984, 0.3027, 0.5389], ["N", 0.3525, 0.8497, 0.8169], ["Al", 0.7884, 0.5965, 0.765], ["N", 0.7276, 0.5925, 0.8179], ["B", 0.9663, 0.3961, 0.7124], ["B", 0.7811, 0.6506, 0.5387], ["Al", 0.2735, 0.7546, 0.6256], ["N", 0.3437, 0.855, 0.9651], ["Al", 0.7766, 0.4156, 0.5503], ["N", 0.4116, 0.7574, 0.6625], ["B", 0.8121, 0.0342, 0.9046], ["N", 0.1199, 0.5229, 0.7758], ["B", 0.0205, 0.4651, 0.8554], ["N", 0.0969, 0.0473, 0.598], ["Al", 0.3624, 0.3817, 0.7015], ["Al", 0.2521, 0.8766, 0.9211], ["N", 0.9727, 0.5154, 0.7183], ["B", 0.1756, 0.4143, 0.7656], ["N", 0.3374, 0.958, 0.8811], ["N", 0.9131, 0.1196, 0.6715], ["Al", 0.561, 0.2555, 0.6645], ["Al", 0.1876, 0.1771, 0.7576], ["Al", 0.959, 0.111, 0.6184], ["N", 0.7461, 0.484, 0.5999], ["B", 0.4974, 0.7265, 0.6322], ["N", 0.403, 0.4149, 0.5901], ["B", 0.0091, 0.5624, 0.7571], ["N", 0.3102, 0.8767, 0.5945], ["N", 0.3979, 0.3717, 0.9747], ["N", 0.2483, 0.3478, 0.9002], ["Al", 0.1837, 0.0505, 0.8713], ["B", 0.2749, 0.9626, 0.4949], ["N", 0.7155, 0.9827, 0.7862], ["N", 0.4565, 0.4464, 0.4895], ["Al", 0.0422, 0.6852, 0.8931], ["N", 0.8315, 0.931, 0.7254], ["B", 0.5482, 0.4687, 0.5207], ["B", 0.8291, 0.8389, 0.64], ["Al", 0.7671, 0.7998, 0.7036], ["N", 0.428, 0.362, 0.8181], ["N", 0.7035, 0.5824, 0.9598], ["Al", 0.6292, 0.4019, 0.7894], ["B", 0.106, 0.6017, 0.9565], ["B", 0.6145, 0.7707, 0.7625], ["N", 0.1934, 0.5313, 0.951], ["N", 0.2814, 0.349, 0.5077], ["N", 0.1014, 0.7355, 0.6995], ["N", 0.9488, 0.3974, 0.8351], ["N", 0.9349, 0.4241, 0.4704], ["B", 0.1529, 0.08, 0.494], ["N", 0.5601, 0.052, 0.9058], ["N", 0.7283, 0.8944, 0.6584], ["N", 0.9349, 0.6485, 0.7706], ["N", 0.8557, 0.7262, 0.6605], ["B", 0.1976, 0.5998, 0.7958], ["Al", 0.9851, 0.6397, 0.684], ["N", 0.1723, 0.561, 0.4647], ["N", 0.513, 0.0273, 0.6462], ["N", 0.5214, 0.816, 0.5998], ["B", 0.4093, 0.3357, 0.5065], ["N", 0.152, 0.9549, 0.4972], ["Al", 0.3757, 0.6418, 0.6965], ["B", 0.8291, 0.8825, 0.9528], ["B", 0.2166, 0.2523, 0.878], ["N", 0.5574, 0.1311, 0.8391], ["N", 0.4275, 0.241, 0.6993], ["N", 0.455, 0.0304, 0.5723], ["N", 0.1514, 0.7222, 0.7973], ["Al", 0.1223, 0.4076, 0.9234], ["B", 0.6942, 0.709, 0.9608], ["Al", 0.0239, 0.8774, 0.5884], ["Al", 0.6276, 0.5793, 0.5877], ["Al", 0.9879, 0.3858, 0.6356], ["B", 0.8049, 0.9844, 0.5853], ["N", 0.1685, 0.749, 0.4982], ["N", 0.0969, 0.2098, 0.8671], ["N", 0.878, 0.2854, 0.5441], ["N", 0.1306, 0.9845, 0.9207], ["B", 0.5386, 0.5103, 0.6564], ["N", 0.3202, 0.5739, 0.8064], ["N", 0.4741, 0.2427, 0.5214], ["B", 0.5871, 0.7874, 0.8436], ["N", 0.4269, 0.5055, 0.6783], ["N", 0.7502, 0.0571, 0.8668], ["B", 0.0091, 0.9783, 0.9308], ["B", 0.7298, 0.414, 0.6352], ["B", 0.2099, 0.9925, 0.707], ["N", 0.0901, 0.5247, 0.8798], ["B", 0.1307, 0.1652, 0.587], ["Al", 0.1838, 0.779, 0.7442], ["Al", 0.8216, 0.2479, 0.6808], ["Al", 0.3934, 0.3828, 0.9212], ["B", 0.551, 0.1687, 0.9285], ["Al", 0.982, 0.7529, 0.8061], ["N", 0.0495, 0.3406, 0.6855], ["B", 0.786, 0.3395, 0.7491], ["Al", 0.4257, 0.1007, 0.8781], ["N", 0.176, 0.1292, 0.7039], ["B", 0.1069, 0.6351, 0.6228], ["N", 0.7504, 0.7462, 0.5113], ["N", 0.698, 0.8138, 0.8601], ["Al", 0.0464, 0.9934, 0.7862], ["N", 0.225, 0.404, 0.7262], ["N", 0.4056, 0.5522, 0.9041], ["N", 0.7896, 0.777, 0.9695], ["B", 0.9142, 0.5359, 0.4953], ["N", 0.5384, 0.9768, 0.4931], ["N", 0.701, 0.2474, 0.7596], ["N", 0.0357, 0.1474, 0.7723], ["N", 0.6345, 0.3835, 0.5277], ["Al", 0.0143, 0.1769, 0.7117], ["N", 0.6155, 0.4111, 0.6553], ["Al", 0.7884, 0.0257, 0.6856], ["N", 0.6894, 0.9515, 0.5733], ["N", 0.9112, 0.9079, 0.7968], ["N", 0.5639, 0.7323, 0.8037], ["N", 0.5741, 0.0898, 0.749], ["B", 0.6421, 0.7142, 0.4915], ["N", 0.2254, 0.6024, 0.6225], ["N", 0.7932, 0.5423, 0.8893], ["N", 0.8299, 0.5443, 0.5253], ["N", 0.8818, 0.8646, 0.4544], ["Al", 0.6643, 0.1411, 0.7996], ["Al", 0.5958, 0.0449, 0.5411], ["Al", 0.2028, 0.8143, 0.8389], ["Al", 0.9954, 0.2939, 0.498], ["Al", 0.7956, 0.6803, 0.8588], ["Al", 0.3971, 0.712, 0.792], ["B", 0.7499, 0.5535, 0.925], ["B", 0.4164, 0.4848, 0.8081], ["N", 0.4884, 0.2543, 0.904], ["B", 0.4506, 0.3186, 0.6], ["N", 0.0328, 0.2483, 0.601], ["B", 0.5987, 0.2667, 0.5286], ["Al", 0.4836, 0.6822, 0.9107], ["N", 0.6866, 0.1694, 0.6886], ["Al", 0.5427, 0.2935, 0.8536], ["N", 0.1818, 0.3149, 0.7908], ["Al", 0.3091, 0.4708, 0.6274], ["Al", 0.3207, 0.2515, 0.8132], ["N", 0.1755, 0.9234, 0.6703], ["B", 0.6126, 0.9754, 0.759]]}, "structure_after_r2scan": {"lattice_angstrom": [[11.782, 0.0, 0.0], [0.0, 11.782, 0.0], [0.0, 0.0, 33.667]], "sites_fractional": [["Ga", 0.9633, 0.9985, 0.4466], ["In", 0.2392, 0.2147, 0.45], ["Ga", 0.039, 0.4767, 0.4341], ["In", 0.2137, 0.7138, 0.4298], ["Ga", 0.5167, 0.9967, 0.4405], ["In", 0.7897, 0.326, 0.4346], ["Ga", 0.5275, 0.5277, 0.4406], ["In", 0.7702, 0.7561, 0.429], ["As", 0.1351, 0.3424, 0.3923], ["As", 0.3959, 0.1286, 0.4009], ["As", 0.1062, 0.8822, 0.3964], ["As", 0.3878, 0.6243, 0.3949], ["As", 0.6141, 0.3868, 0.3954], ["As", 0.8761, 0.1391, 0.3983], ["As", 0.6163, 0.8749, 0.392], ["As", 0.9088, 0.6156, 0.3927], ["Ga", 0.9979, 0.2449, 0.3496], ["In", 0.254, 0.9989, 0.3532], ["Ga", 0.0037, 0.7534, 0.3494], ["In", 0.2512, 0.4962, 0.3506], ["Ga", 0.5014, 0.2488, 0.3509], ["In", 0.7513, 0.0071, 0.3508], ["Ga", 0.4987, 0.751, 0.3492], ["In", 0.7574, 0.5075, 0.3497], ["As", 0.1151, 0.125, 0.3062], ["As", 0.385, 0.375, 0.3062], ["As", 0.1151, 0.625, 0.3062], ["As", 0.385, 0.875, 0.3062], ["As", 0.6151, 0.125, 0.3062], ["As", 0.885, 0.375, 0.3062], ["As", 0.6151, 0.625, 0.3062], ["As", 0.885, 0.875, 0.3062], ["Ga", 0.0, 0.0, 0.2625], ["In", 0.25, 0.25, 0.2625], ["Ga", 0.0, 0.5, 0.2625], ["In", 0.25, 0.75, 0.2625], ["Ga", 0.5, 0.0, 0.2625], ["In", 0.75, 0.25, 0.2625], ["Ga", 0.5, 0.5, 0.2625], ["In", 0.75, 0.75, 0.2625], ["As", 0.1151, 0.375, 0.2187], ["As", 0.385, 0.125, 0.2187], ["As", 0.1151, 0.875, 0.2187], ["As", 0.385, 0.625, 0.2187], ["As", 0.6151, 0.375, 0.2187], ["As", 0.885, 0.125, 0.2187], ["As", 0.6151, 0.875, 0.2187], ["As", 0.885, 0.625, 0.2187], ["Ga", 0.0, 0.25, 0.175], ["In", 0.25, 0.0, 0.175], ["Ga", 0.0, 0.75, 0.175], ["In", 0.25, 0.5, 0.175], ["Ga", 0.5, 0.25, 0.175], ["In", 0.75, 0.0, 0.175], ["Ga", 0.5, 0.75, 0.175], ["In", 0.75, 0.5, 0.175], ["As", 0.1151, 0.125, 0.1312], ["As", 0.385, 0.375, 0.1312], ["As", 0.1151, 0.625, 0.1312], ["As", 0.385, 0.875, 0.1312], ["As", 0.6151, 0.125, 0.1312], ["As", 0.885, 0.375, 0.1312], ["As", 0.6151, 0.625, 0.1312], ["As", 0.885, 0.875, 0.1312], ["Ga", 0.0001, 0.9998, 0.0849], ["In", 0.2479, 0.2475, 0.0864], ["Ga", 0.0018, 0.4998, 0.0891], ["In", 0.2447, 0.7552, 0.085], ["Ga", 0.4922, 0.0039, 0.0861], ["In", 0.7567, 0.244, 0.0869], ["Ga", 0.496, 0.5071, 0.0879], ["In", 0.7402, 0.7604, 0.0851], ["As", 0.1194, 0.3852, 0.044], ["As", 0.3749, 0.1209, 0.0408], ["As", 0.0912, 0.8622, 0.0414], ["As", 0.3935, 0.6372, 0.0415], ["As", 0.6031, 0.3638, 0.0492], ["As", 0.8776, 0.1238, 0.0348], ["As", 0.6022, 0.8888, 0.0385], ["As", 0.8885, 0.6282, 0.0466], ["Ga", 0.9995, 0.2672, 0.0009], ["In", 0.2484, 0.9658, 0.0018], ["Ga", 0.9375, 0.7407, 0.9857], ["In", 0.2943, 0.4756, 0.0026], ["Ga", 0.4898, 0.2594, 0.9982], ["In", 0.695, 0.044, 0.9903], ["Ga", 0.4638, 0.7902, 0.9904], ["In", 0.734, 0.5039, 0.0154], ["N", 0.5703, 0.7471, 0.9456], ["Al", 0.2592, 0.9575, 0.7928], ["B", 0.0974, 0.829, 0.5159], ["N", 0.0503, 0.1228, 0.4781], ["N", 0.3468, 0.9716, 0.7046], ["B", 0.4692, 0.8529, 0.5006], ["Al", 0.3502, 0.1159, 0.5403], ["N", 0.6854, 0.6877, 0.7425], ["N", 0.7379, 0.6668, 0.5791], ["Al", 0.8324, 0.5917, 0.6176], ["Al", 0.6455, 0.7844, 0.5592], ["Al", 0.9938, 0.1775, 0.9106], ["B", 0.3823, 0.8573, 0.857], ["B", 0.4399, 0.0769, 0.6142], ["B", 0.3899, 0.0053, 0.6654], ["B", 0.81, 0.9176, 0.7667], ["N", 0.6637, 0.3323, 0.8404], ["B", 0.1058, 0.793, 0.6691], ["B", 0.6184, 0.0628, 0.8705], ["B", 0.0947, 0.6262, 0.4884], ["Al", 0.244, 0.5708, 0.8957], ["N", 0.8197, 0.3354, 0.6452], ["Al", 0.4133, 0.8288, 0.7117], ["N", 0.2827, 0.151, 0.8605], ["Al", 0.6057, 0.8765, 0.9098], ["N", 0.5311, 0.7503, 0.5149], ["N", 0.4828, 0.7929, 0.8726], ["B", 0.784, 0.1618, 0.5539], ["N", 0.1328, 0.9438, 0.8286], ["B", 0.5952, 0.5919, 0.8091], ["Al", 0.294, 0.4897, 0.4947], ["N", 0.0877, 0.7474, 0.626], ["N", 0.4871, 0.198, 0.6137], ["N", 0.3188, 0.0699, 0.6362], ["N", 0.6675, 0.1555, 0.5381], ["N", 0.5449, 0.8487, 0.744], ["B", 0.4668, 0.6432, 0.5241], ["N", 0.735, 0.4256, 0.76], ["Al", 0.9003, 0.7725, 0.5022], ["Al", 0.4092, 0.0959, 0.735], ["N", 0.5401, 0.5553, 0.5392], ["N", 0.2718, 0.0677, 0.4926], ["N", 0.0122, 0.2902, 0.9472], ["N", 0.2135, 0.1817, 0.5619], ["N", 0.0693, 0.3158, 0.5346], ["N", 0.2338, 0.3304, 0.6584], ["Al", 0.598, 0.9063, 0.6255], ["Al", 0.7716, 0.9126, 0.8339], ["B", 0.6392, 0.1502, 0.7306], ["Al", 0.2105, 0.9636, 0.6229], ["N", 0.1628, 0.9192, 0.749], ["N", 0.9372, 0.8833, 0.958], ["N", 0.0006, 0.8198, 0.5399], ["N", 0.5398, 0.596, 0.6325], ["N", 0.3117, 0.1041, 0.7783], ["Al", 0.0332, 0.2462, 0.8176], ["N", 0.0065, 0.6442, 0.9488], ["N", 0.1873, 0.7242, 0.8899], ["N", 0.8328, 0.0767, 0.5798], ["Al", 0.2674, 0.1798, 0.6697], ["N", 0.3441, 0.8445, 0.4972], ["B", 0.409, 0.8824, 0.5878], ["N", 0.9288, 0.7169, 0.8589], ["B", 0.1537, 0.3533, 0.6908], ["B", 0.9841, 0.2738, 0.5617], ["N", 0.5176, 0.5067, 0.797], ["N", 0.349, 0.6318, 0.5134], ["N", 0.5851, 0.1662, 0.9675], ["B", 0.2867, 0.7333, 0.5054], ["N", 0.9891, 0.5368, 0.6296], ["N", 0.3311, 0.7123, 0.7391], ["N", 0.6334, 0.637, 0.4566], ["N", 0.9736, 0.6226, 0.4898], ["Al", 0.7768, 0.4318, 0.8461], ["N", 0.74, 0.9439, 0.9342], ["N", 0.8734, 0.2864, 0.728], ["N", 0.8666, 0.8841, 0.6097], ["N", 0.9179, 0.0461, 0.9125], ["B", 0.1865, 0.2773, 0.5365], ["N", 0.338, 0.8308, 0.8176], ["Al", 0.7758, 0.5746, 0.7663], ["N", 0.714, 0.5762, 0.82], ["B", 0.9512, 0.3737, 0.7133], ["B", 0.7721, 0.6325, 0.5391], ["Al", 0.2579, 0.7316, 0.625], ["N", 0.3294, 0.841, 0.9668], ["Al", 0.7638, 0.396, 0.5495], ["N", 0.3944, 0.7341, 0.662], ["B", 0.8013, 0.0165, 0.9054], ["N", 0.1064, 0.5024, 0.7777], ["B", 0.0092, 0.4458, 0.8565], ["N", 0.0833, 0.0287, 0.5991], ["Al", 0.3474, 0.3605, 0.7014], ["Al", 0.2403, 0.8592, 0.9213], ["N", 0.9588, 0.4925, 0.7202], ["B", 0.1633, 0.3955, 0.7664], ["N", 0.3256, 0.94, 0.882], ["N", 0.8991, 0.0987, 0.6718], ["Al", 0.5461, 0.2344, 0.6646], ["Al", 0.1736, 0.1584, 0.7579], ["Al", 0.9452, 0.0939, 0.6185], ["N", 0.7336, 0.4624, 0.5997], ["B", 0.4814, 0.7042, 0.6317], ["N", 0.3883, 0.3912, 0.5902], ["B", 0.9959, 0.5406, 0.7586], ["N", 0.2951, 0.8552, 0.5947], ["N", 0.3928, 0.3589, 0.9748], ["N", 0.2393, 0.3278, 0.9019], ["Al", 0.1727, 0.0329, 0.8717], ["B", 0.267, 0.9419, 0.4951], ["N", 0.6986, 0.9578, 0.7861], ["N", 0.4455, 0.4259, 0.4893], ["Al", 0.0313, 0.6648, 0.8933], ["N", 0.816, 0.9082, 0.7256], ["B", 0.5387, 0.4481, 0.5195], ["B", 0.8142, 0.8156, 0.6403], ["Al", 0.7524, 0.7759, 0.7038], ["N", 0.4139, 0.3426, 0.8194], ["N", 0.6836, 0.5698, 0.9599], ["Al", 0.6157, 0.3821, 0.7916], ["B", 0.0962, 0.5834, 0.957], ["B", 0.6007, 0.7481, 0.7622], ["N", 0.1854, 0.5154, 0.9517], ["N", 0.2699, 0.3254, 0.5055], ["N", 0.0871, 0.7127, 0.7006], ["N", 0.9361, 0.3771, 0.8373], ["N", 0.9244, 0.4086, 0.4698], ["B", 0.1401, 0.0526, 0.495], ["N", 0.5499, 0.0344, 0.9066], ["N", 0.7133, 0.8695, 0.6589], ["N", 0.9216, 0.6261, 0.7727], ["N", 0.8419, 0.7027, 0.6611], ["B", 0.1833, 0.5802, 0.7972], ["Al", 0.9709, 0.6165, 0.6852], ["N", 0.1627, 0.5445, 0.4649], ["N", 0.4976, 0.0032, 0.6471], ["N", 0.5063, 0.794, 0.5996], ["B", 0.399, 0.3146, 0.505], ["N", 0.1464, 0.9312, 0.5016], ["Al", 0.356, 0.6187, 0.6961], ["B", 0.8169, 0.867, 0.954], ["B", 0.2072, 0.2343, 0.8789], ["N", 0.5467, 0.1117, 0.8397], ["N", 0.4131, 0.2198, 0.6997], ["N", 0.4395, 0.0083, 0.5724], ["N", 0.137, 0.7025, 0.7985], ["Al", 0.1151, 0.391, 0.9242], ["B", 0.6792, 0.6977, 0.96], ["Al", 0.0116, 0.8578, 0.5915], ["Al", 0.6159, 0.5593, 0.5876], ["Al", 0.9737, 0.3633, 0.6361], ["B", 0.7917, 0.9642, 0.5865], ["N", 0.1615, 0.7277, 0.5009], ["N", 0.0865, 0.1927, 0.8684], ["N", 0.8643, 0.2639, 0.5432], ["N", 0.1202, 0.9706, 0.9235], ["B", 0.5234, 0.4886, 0.6558], ["N", 0.3064, 0.556, 0.8085], ["N", 0.462, 0.2217, 0.5208], ["B", 0.5743, 0.7703, 0.8433], ["N", 0.4119, 0.484, 0.678], ["N", 0.7403, 0.0376, 0.8675], ["B", 0.9977, 0.9628, 0.9328], ["B", 0.716, 0.3917, 0.6348], ["B", 0.1955, 0.9709, 0.7076], ["N", 0.0797, 0.5039, 0.8813], ["B", 0.118, 0.1439, 0.5864], ["Al", 0.169, 0.7577, 0.7449], ["Al", 0.8066, 0.2265, 0.6812], ["Al", 0.3843, 0.3656, 0.9209], ["B", 0.542, 0.152, 0.9286], ["Al", 0.9696, 0.7324, 0.8069], ["N", 0.035, 0.3185, 0.6866], ["B", 0.7711, 0.3171, 0.7505], ["Al", 0.4152, 0.0828, 0.8784], ["N", 0.1619, 0.1083, 0.7046], ["B", 0.0932, 0.6112, 0.6238], ["N", 0.744, 0.7318, 0.5123], ["N", 0.6847, 0.7971, 0.8607], ["Al", 0.0334, 0.9734, 0.7863], ["N", 0.2112, 0.3866, 0.7267], ["N", 0.394, 0.5366, 0.9053], ["N", 0.7769, 0.7602, 0.9701], ["B", 0.9041, 0.5206, 0.4954], ["N", 0.531, 0.9567, 0.4934], ["N", 0.6843, 0.2248, 0.7608], ["N", 0.0224, 0.1285, 0.7732], ["N", 0.6243, 0.3618, 0.526], ["Al", 0.0008, 0.1572, 0.7115], ["N", 0.6013, 0.3896, 0.6553], ["Al", 0.7757, 0.0024, 0.6853], ["N", 0.6756, 0.931, 0.5753], ["N", 0.8967, 0.8879, 0.7972], ["N", 0.5498, 0.7141, 0.8041], ["N", 0.5587, 0.0652, 0.7483], ["B", 0.6369, 0.7014, 0.4912], ["N", 0.2115, 0.579, 0.6233], ["N", 0.7863, 0.5274, 0.8916], ["N", 0.8194, 0.5265, 0.5254], ["N", 0.8821, 0.8705, 0.4606], ["Al", 0.641, 0.1113, 0.7966], ["Al", 0.5831, 0.0236, 0.5426], ["Al", 0.1885, 0.7958, 0.8392], ["Al", 0.9756, 0.2678, 0.4957], ["Al", 0.784, 0.6649, 0.8596], ["Al", 0.383, 0.6931, 0.7922], ["B", 0.7375, 0.5389, 0.9262], ["B", 0.4039, 0.4661, 0.8094], ["N", 0.4769, 0.235, 0.9048], ["B", 0.4366, 0.2949, 0.5996], ["N", 0.0203, 0.2304, 0.6001], ["B", 0.5874, 0.2451, 0.5274], ["Al", 0.4715, 0.6672, 0.9102], ["N", 0.6721, 0.1481, 0.6892], ["Al", 0.5298, 0.2746, 0.8541], ["N", 0.1693, 0.2954, 0.7914], ["Al", 0.2959, 0.4474, 0.6278], ["Al", 0.3074, 0.2318, 0.8134], ["N", 0.1605, 0.9018, 0.671], ["B", 0.5978, 0.9496, 0.7574]]}, "definitions": "The barrier for holes is the channel's valence edge less the insulator's, and that for electrons is the insulator's conduction edge less the channel's. By our own rule, the glass's valence edge passes over one filled level for every 20 anions, which in oxides usually puts it 0.2 to 0.7 eV under the highest, and with nitrogen can put it further. Its conduction edge passes over up to as many empty levels that are spread over fewer than ten atoms.", "notes_on_the_results": {"why_null": "Most of this design's stacks have no gap, so charge can cross their interfaces and pin the line-up. The mean barriers are left null, as are those of each stack with no gap."}, "run_times": ["r²SCAN and HSE06 on the channel's crystal in our DFT code (8 atoms): 279 s on 16 vCPUs (AMD EPYC).", "melt, quench and vibrations of the glass with PET-MAD, 6 runs (148 atoms): 2,502 to 3,909 s each on 4 vCPUs (AMD EPYC, Intel Xeon).", "r²SCAN relaxation of the glass in our DFT code, 6 runs (148 atoms): 142 to 265 s each on 16 vCPUs (AMD EPYC, Intel Xeon).", "levels of the glass in our DFT code, once with HSE06 and twice with dielectric-dependent PBE0, 6 runs (148 atoms): 156 to 377 s each on 16 vCPUs (AMD EPYC, Intel Xeon).", "melt and quench of the insulator on the channel with PET-MAD, 10 runs (308 atoms): 1,417 to 2,510 s each on 16 vCPUs (AMD EPYC).", "r²SCAN relaxation of the stack in our DFT code, 10 runs (308 atoms): 220 to 495 s each on 16 vCPUs (AMD EPYC, Intel Xeon)."]}